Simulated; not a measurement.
{"formula": "ScCrC2", "space_group": "P6_3/mmc", "property": "magnetic moments under pressure", "method": {"name": "r²SCAN, from cells of slightly less and more volume with the shape and atoms relaxed, at 0 K", "program": "dft", "known_error": "In our tests of r²SCAN on three strongly magnetic metals, the net moment's fall with pressure was within 12% of the measured one in two of them, but three times too small in YFe₂, and in 29 crystals whose d ln m/d ln V was 1 or more, another meta-GGA found no magnetic order in half, and typically differed by a factor of two in the rest."}, "notes": ["The remaining notes are on the crystal's structure and ground state.", "r²SCAN puts the magnetic metals Cr, Fe and Co too low in energy beside many of their compounds, so one that has been made can seem unstable, most of all where that element is among its competing phases.", "r²SCAN can give a metal moments that are too large, or that the real one lacks, and can choose the wrong order."], "structure": {"cell": {"a": 3.266, "c": 9.005}, "sites": [["Sc", "2a", 0, 0, 0], ["Cr", "2c", "1/3", "2/3", 0.25], ["C", "4f", "1/3", "2/3", 0.6652]], "relaxed_in": "r²SCAN", "starting_structure": "a calculated one from the Materials Project"}, "values": {"log_moment_slope_with_log_volume": 3.46, "hydrostatic_bulk_modulus_GPa": 189}, "ground_state": {"method": "r²SCAN", "program": "dft", "energy_above_hull_meV_per_atom": 1, "magnetic_order": "antiferromagnetic"}, "notes_on_the_results": {"notes": ["With 2% less and more volume (steps of 0.02 in ln V), and the shape and atoms relaxed, in the same magnetic order, the pressure changes by +3.97 and −3.61 GPa, which is a bulk modulus of 189 GPa. Each 1% of volume changes a by 0.36% and c by 0.28%.", "The integral of the spin density's size, which is 0.43 μB per atom, changes by −7.00% when squeezed and by +6.83% when stretched, so d ln m/d ln V is 3.46."]}, "run_times": {"this_property": ["r²SCAN relaxation in a fixed cell, 6 runs (16 atoms, 528 k-points, spin-polarised): from 22 s (2 steps) to 44 s (4 steps) on 16 vCPUs (AMD EPYC), summing to 3.4 min."]}}